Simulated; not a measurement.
{"formula": "MoS2", "space_group": "R3m", "property": "a dopant's or impurity's charge states, levels and formation energy", "of": {"defect": "Ag on Mo's site"}, "series": ["Guests on Mo's site in MoS2 (R3m)", "Ag on Mo's site in different crystals"], "results": {"r²SCAN+rVV10": {"method": {"name": "r²SCAN+rVV10 supercell at one k-point, searched from several starting structures in PBEsol, corrected for its size, and set against HSE06's band edges, with the energies of the states that are stable or nearly so from a larger supercell of 96 atoms at four k-points", "program": "VASP 6.6.1 for the supercells and the alignment of the band edges, and our DFT code for the host's permittivities, gap in HSE06 and competing phases, with our own scripts for the search, the relaxations and the size correction", "known_error": "As it's run here, against 33 measured levels of 4d and 5d metals on a site (21 in Si or Ge), this method was 0.18 eV off on average, or 14% of the gap (35% at worst), and mostly too high, where guessing mid-gap is 26% off. Any that it didn't find in the gap (5) count as at its edge. That passed our mark. The tests of the method as it's run here weren't blind: the calculation, and our rules for which values count, were refined after results on those cases had been seen, though nothing was fitted to them. Formation energies were checked only for 8 interstitial 3d metals in Si, and were 0.43 eV (16%) from measured ones on average, and mostly too low.", "formation_energies": "They are VASP's, all lowered by 0.02 eV, which is our DFT code's difference from it on single points at a charge of −1, each with its own elements. That is because VASP's PAW files here are lighter."}, "values": {"host_band_gap_in_HSE06_eV": 1.43, "stable_charges": [1, 0, -1, -2], "transition_levels": [{"charges": "+1/0", "above_valence_band_eV": 0.07, "below_conduction_band_eV": 1.35}, {"charges": "0/-1", "above_valence_band_eV": 0.56, "below_conduction_band_eV": 0.87}, {"charges": "-1/-2", "above_valence_band_eV": 1.06, "below_conduction_band_eV": 0.36}], "formation_energy_with_fermi_level_at_valence_band_top_eV": {"+2": 4.59, "+1": 4.21, "0": 4.28, "-1": 4.84, "-2": 5.91, "-3": 7.37, "-4": 9.27}, "formation_energy_with_fermi_level_in_mid_gap_eV": 4.13, "growth_for_these_energies": {"favours_the_defect": "most", "chemical_potentials_from_elements_at_0_K_eV": {"Ag": -0.12, "Mo": -2.82}, "in_equilibrium_with": ["solid AgS₂ (structure by analogy)"]}, "capture_of_a_carrier": {"check_of_the_relaxation_energy": {"method": "r²SCAN+rVV10 in VASP, on its own structures, corrected for each cell's size", "in_the_first_supercell_at_one_k_point_eV": 0.04, "in_96_atoms_with_four_k_points_eV": 0.03}, "charge_before": 0, "captures": "electron", "zero_phonon_line_eV": 0.87, "relaxation_energy_eV": 0.04, "mean_phonon_energy_meV": null, "huang_rhys_factor": null, "classical_barrier_to_nonradiative_capture_eV": null, "emission_peak_if_radiative_eV": 0.83, "emission_width_at_300_K_eV": 0.11}}, "bader_charges": {"method": "Bader's partition of r²SCAN+rVV10's density in our DFT code, on VASP's structures and spins, in units of e. They are usually much smaller than formal charges.", "by_the_cell's_charge": {"+1": {"guest": 0.45, "atom_that_it_replaces": 1.33, "nearest_neighbours": [{"element": "S", "count": 6, "mean_charge": -0.58, "in_the_perfect_crystal": -0.66}]}, "0": {"guest": 0.49, "atom_that_it_replaces": 1.33, "nearest_neighbours": [{"element": "Mo", "count": 2, "mean_charge": 1.37, "in_the_perfect_crystal": 1.33}, {"element": "S", "count": 6, "mean_charge": -0.6, "in_the_perfect_crystal": -0.66}]}, "−1": {"guest": 0.49, "atom_that_it_replaces": 1.33, "nearest_neighbours": [{"element": "S", "count": 6, "mean_charge": -0.63, "in_the_perfect_crystal": -0.66}]}, "−2": {"guest": 0.48, "atom_that_it_replaces": 1.33, "nearest_neighbours": [{"element": "Mo", "count": 2, "mean_charge": 1.33, "in_the_perfect_crystal": 1.33}, {"element": "S", "count": 6, "mean_charge": -0.66, "in_the_perfect_crystal": -0.66}]}}}, "second_code": {"method": "Our DFT code repeated the stable states in r²SCAN+rVV10 as single points on VASP's structures and spins, with its own PAW files and its own energies of the elements. It then searched each for a lower electronic state, with the spin free and the atoms held. The structures, the band edges, any change in a larger supercell and any hydrogen-like estimate are taken from the first calculation, so those aren't checked.", "levels_above_valence_band": {"(+1/0)": {"VASP_eV": 0.07, "dft_eV": 0.07, "difference_as_percent_of_the_gap": -0.4}, "(0/−1)": {"VASP_eV": 0.56, "dft_eV": 0.54, "difference_as_percent_of_the_gap": -1.5}, "(−1/−2)": {"VASP_eV": 1.06, "dft_eV": 1.04, "difference_as_percent_of_the_gap": -1.8}}, "formation_energy_from_the_elements_in_mid_gap": {"VASP_eV": 6.85, "dft_eV": 6.82, "difference_as_percent": -0.3}, "search_by_charge": {"+1": "It found no state more than 0.05 eV lower.", "0": "It found no state more than 0.05 eV lower.", "−1": "It found no state more than 0.05 eV lower.", "−2": "It found no state more than 0.05 eV lower."}}}, "HSE06": {"method": {"name": "HSE06 supercell at one k-point, with the atoms relaxed from where r²SCAN+rVV10 left them after a search in PBEsol, and corrected for its size, with r²SCAN+rVV10's changes of energy in a larger supercell of 96 atoms at four k-points", "program": "Our DFT code, after the semilocal runs in VASP 6.6.1, with our own scripts for the search, the relaxations and the size correction", "known_error": "As it's run here, against 33 measured levels of 4d and 5d metals on a site (21 in Si or Ge), this method was 0.12 eV off on average, or 10% of the gap (32% at worst), and mostly too high, where guessing mid-gap is 26% off. Any that it didn't find in the gap (6) count as at its edge. That passed our mark. The tests of the method as it's run here weren't blind: the calculation, and our rules for which values count, were refined after results on those cases had been seen, though nothing was fitted to them."}, "values": {"host_band_gap_eV": 1.3, "stable_charges": [0, -1, -2, -3], "transition_levels": [{"charges": "0/-1", "above_valence_band_eV": 0.36, "below_conduction_band_eV": 0.94}, {"charges": "-1/-2", "above_valence_band_eV": 0.94, "below_conduction_band_eV": 0.36}, {"charges": "-2/-3", "above_valence_band_eV": 1.27, "below_conduction_band_eV": 0.02}], "capture_of_a_carrier": {"check_of_the_relaxation_energy": {"method": "r²SCAN+rVV10 in VASP, on its own structures, corrected for each cell's size", "in_the_first_supercell_at_one_k_point_eV": 0.04, "in_96_atoms_with_four_k_points_eV": 0.03}, "charge_before": 0, "captures": "electron", "zero_phonon_line_eV": 0.94, "relaxation_energy_eV": 0.03, "mean_phonon_energy_meV": null, "huang_rhys_factor": null, "classical_barrier_to_nonradiative_capture_eV": null, "emission_peak_if_radiative_eV": 0.9, "emission_width_at_300_K_eV": 0.1}}}, "DD-RSH-CAM": {"method": {"name": "DD-RSH-CAM supercell at one k-point, with the atoms relaxed from where r²SCAN+rVV10 left them after a search in PBEsol, and corrected for its size, with r²SCAN+rVV10's changes of energy in a larger supercell of 96 atoms at four k-points", "program": "Our DFT code, after the semilocal runs in VASP 6.6.1, with our own scripts for the search, the relaxations and the size correction", "known_error": "As it's run here, against 31 measured levels of 4d and 5d metals on a site (21 in Si or Ge), this method was 0.17 eV off on average, or 13% of the gap (32% at worst), and mostly too high, where guessing mid-gap is 25% off. Any that it didn't find in the gap (6) count as at its edge. That passed our mark. It gave no value for 2 more. The tests of the method as it's run here weren't blind: the calculation, and our rules for which values count, were refined after results on those cases had been seen, though nothing was fitted to them."}, "values": {"host_band_gap_eV": 1.32, "stable_charges": [0, -1, -2, -3], "transition_levels": [{"charges": "0/-1", "above_valence_band_eV": 0.37, "below_conduction_band_eV": 0.95}, {"charges": "-1/-2", "above_valence_band_eV": 0.91, "below_conduction_band_eV": 0.41}, {"charges": "-2/-3", "above_valence_band_eV": 1.25, "below_conduction_band_eV": 0.07}], "capture_of_a_carrier": {"check_of_the_relaxation_energy": {"method": "r²SCAN+rVV10 in VASP, on its own structures, corrected for each cell's size", "in_the_first_supercell_at_one_k_point_eV": 0.04, "in_96_atoms_with_four_k_points_eV": 0.03}, "charge_before": 0, "captures": "electron", "zero_phonon_line_eV": 0.95, "relaxation_energy_eV": 0.03, "mean_phonon_energy_meV": null, "huang_rhys_factor": null, "classical_barrier_to_nonradiative_capture_eV": null, "emission_peak_if_radiative_eV": 0.92, "emission_width_at_300_K_eV": 0.09}}}}, "agreement": "The functionals r²SCAN+rVV10, HSE06 and DD-RSH-CAM agree that this defect can turn negative (an acceptor level), but not on whether it can also turn positive (a donor level): in r²SCAN+rVV10 it is stable at a charge of +1, 0, −1 and −2; in HSE06 and DD-RSH-CAM at 0, −1, −2 and −3. A level counts here however deep it is, and needn't dope the crystal. Of the levels that can be compared, (0/−1) differs most: r²SCAN+rVV10, HSE06 and DD-RSH-CAM put it 39%, 28% and 28% of the way up their gaps, and differ by 11% of the gap. These results aren't independent: the hybrids start from r²SCAN+rVV10's structures and spins, or from each other's, and try no other charge, and r²SCAN+rVV10 takes HSE06's band edges. At a charge of −2 their spins differ, with a net moment of 3 μB in r²SCAN+rVV10, 1 μB in HSE06 and 1 μB in DD-RSH-CAM.", "formation_energy_from_the_elements_in_mid_gap": {"about": "The guest comes from its element at 0 K, and any atom that it replaces returns to its own, so no compound limits their chemical potentials. The Fermi level is in the middle of HSE06's gap, and each method has its own lowest charge there. The elements have r²SCAN's structures and magnetic orders in each method, but for weak moments and moves worth under 0.05 eV, and any change that r²SCAN found in a larger supercell is added in each. Unless it's noted otherwise, the r²SCAN and rev-vdW-DF2 values are VASP's, shifted by our DFT code's difference from it on single points in r²SCAN. The HSE06 value comes from the same code and supercells as its levels, with no dispersion forces. The rev-vdW-DF2 value comes from single points in VASP on r²SCAN's structures and spins, at each charge within 0.5 eV of the lowest in r²SCAN. HSE06's and rev-vdW-DF2's formation energies haven't been checked against measurements. HSE06's value rests on elemental Mo, and a hybrid is poorly suited to a metal with partly filled d bands.", "r²SCAN+rVV10": {"program": "VASP, shifted towards our DFT code", "charge": -1, "energy_eV": 6.82}, "HSE06": {"program": "our DFT code", "charge": -1, "energy_eV": 7.16, "by_charge_with_fermi_level_at_valence_band_top_eV": {"0": 7.44, "−1": 7.81, "−2": 8.74, "−3": 10.02}}, "rev-vdW-DF2": {"program": "VASP, shifted towards our DFT code", "charge": -1, "energy_eV": 6.72}, "agreement": {"on_the_sign": "they agree", "spread_eV": 0.44, "spread_as_percent_of_the_mean_size": 6}}, "explaining_quantities": {"about": "These are for the first supercell, and the charges that came out stable, except those whose energy is only an estimate. Each functional relaxes from the last one's structure, and stops once it's predicted to gain under 8 meV more (16 in r²SCAN, after its first step), so distances may be a few hundredths of an Å off its own minimum, or still the last one's. One k-point can split bonds that should be equal, by as much as 6% for a soft centre in a narrow gap, and so a splitting of that size doesn't show a real distortion. A guest's move off its site may be false too. Orbitals are Kohn–Sham ones at the supercell's one k-point, which misses the band edges, and count from that functional's own valence-band top with no correction for the cell's charge, so they aren't transition levels. The nearest atoms needn't all be bonded.", "host_band_edges_on_r²SCAN+rVV10's_structure_with_the_mean_potentials_aligned": {"r²SCAN+rVV10": {"valence_band_top_eV": 0.0, "conduction_band_bottom_eV": 1.03}, "HSE06": {"valence_band_top_eV": -0.29, "conduction_band_bottom_eV": 1.14}}, "host_static_permittivity_in_r²SCAN_principal_values": [5.9, 14.9, 14.9], "r²SCAN+rVV10": {"moments_and_shares": "within VASP's atomic spheres", "nearest_atoms_of_the_replaced_atom_Å": {"S": [2.4, 2.4, 2.4, 2.4, 2.4, 2.4]}, "by_charge": {"+1": {"nearest_atoms_Å": {"S": [2.43, 2.43, 2.44, 2.75, 2.83, 2.83]}, "guest_off_its_site_Å": 0.37, "largest_move_of_a_host_atom_Å": 0.27, "the_cell's_moment_μB": 0, "highest_filled_orbital": {"eV": -0.36, "percent_on_the_guest": 15}, "lowest_empty_orbital": {"eV": 0.08, "percent_on_the_guest": 9}}, "0": {"no_atom_moved_in_this_functional": true, "nearest_atoms_Å": {"S": [2.5, 2.51, 2.51, 2.51, 2.68, 2.78], "Mo": [3.04, 3.05]}, "guest_off_its_site_Å": 0.21, "largest_move_of_a_host_atom_Å": 0.21, "the_cell's_moment_μB": 3, "moment_on_the_guest_μB": 0.27, "highest_filled_orbital": {"eV": -0.12, "percent_on_the_guest": 8}, "lowest_empty_orbital": {"eV": 0.16, "percent_on_the_guest": 6}}, "-1": {"no_atom_moved_in_this_functional": true, "nearest_atoms_Å": {"S": [2.47, 2.48, 2.5, 2.5, 2.64, 2.83], "Mo": [3.03, 3.04]}, "guest_off_its_site_Å": 0.27, "largest_move_of_a_host_atom_Å": 0.23, "the_cell's_moment_μB": 4, "moment_on_the_guest_μB": 0.33, "highest_filled_orbital": {"eV": 0.07, "percent_on_the_guest": 6}, "lowest_empty_orbital": {"eV": 0.39, "percent_on_the_guest": 18}}, "-2": {"no_atom_moved_in_this_functional": true, "nearest_atoms_Å": {"S": [2.45, 2.46, 2.48, 2.5, 2.75, 2.79], "Mo": [2.93, 2.97]}, "guest_off_its_site_Å": 0.37, "largest_move_of_a_host_atom_Å": 0.27, "the_cell's_moment_μB": 3, "moment_on_the_guest_μB": 0.3, "highest_filled_orbital": {"eV": 0.21, "percent_on_the_guest": 7}, "lowest_empty_orbital": {"eV": 0.47, "percent_on_the_guest": 25}}}}, "HSE06": {"moments_and_shares": "Hirshfeld's and Voronoi's, in our DFT code", "nearest_atoms_of_the_replaced_atom_Å": {"S": [2.39, 2.39, 2.39, 2.39, 2.39, 2.39]}, "by_charge": {"0": {"nearest_atoms_Å": {"S": [2.49, 2.49, 2.5, 2.51, 2.69, 2.77], "Mo": [3.06, 3.07]}, "guest_off_its_site_Å": 0.21, "largest_move_of_a_host_atom_Å": 0.21, "the_cell's_moment_μB": 3, "moment_on_the_guest_μB": 0.32, "highest_filled_orbital": {"eV": -0.26, "percent_on_the_guest": 7}, "lowest_empty_orbital": {"eV": 0.49, "percent_on_the_guest": 4}}, "-1": {"nearest_atoms_Å": {"S": [2.46, 2.46, 2.49, 2.5, 2.65, 2.83], "Mo": [3.04, 3.04]}, "guest_off_its_site_Å": 0.27, "largest_move_of_a_host_atom_Å": 0.23, "the_cell's_moment_μB": 4, "moment_on_the_guest_μB": 0.38, "highest_filled_orbital": {"eV": -0.05, "percent_on_the_guest": 5}, "lowest_empty_orbital": {"eV": 0.81, "percent_on_the_guest": 9}}, "-2": {"nearest_atoms_Å": {"S": [2.54, 2.55, 2.56, 2.59, 2.69, 2.76], "Mo": [2.95, 2.99]}, "guest_off_its_site_Å": 0.32, "largest_move_of_a_host_atom_Å": 0.36, "the_cell's_moment_μB": 1, "moment_on_the_guest_μB": 0.06, "highest_filled_orbital": {"eV": 0.04, "percent_on_the_guest": 7}, "lowest_empty_orbital": {"eV": 0.84, "percent_on_the_guest": 8}}, "-3": {"nearest_atoms_Å": {"S": [2.54, 2.54, 2.56, 2.57, 2.72, 2.74], "Mo": [3.0, 3.01]}, "guest_off_its_site_Å": 0.29, "largest_move_of_a_host_atom_Å": 0.32, "the_cell's_moment_μB": 0, "highest_filled_orbital": {"eV": 0.27, "percent_on_the_guest": 9}, "lowest_empty_orbital": {"eV": 1.07, "percent_on_the_guest": 4}}}}, "DD-RSH-CAM": {"moments_and_shares": "Hirshfeld's and Voronoi's, in our DFT code", "nearest_atoms_of_the_replaced_atom_Å": {"S": [2.39, 2.39, 2.39, 2.39, 2.39, 2.39]}, "by_charge": {"0": {"nearest_atoms_Å": {"S": [2.5, 2.5, 2.51, 2.51, 2.69, 2.78], "Mo": [3.07, 3.07]}, "guest_off_its_site_Å": 0.21, "largest_move_of_a_host_atom_Å": 0.22, "the_cell's_moment_μB": 3, "moment_on_the_guest_μB": 0.3, "highest_filled_orbital": {"eV": -0.27, "percent_on_the_guest": 6}, "lowest_empty_orbital": {"eV": 0.51, "percent_on_the_guest": 4}}, "-1": {"nearest_atoms_Å": {"S": [2.47, 2.47, 2.5, 2.5, 2.65, 2.82], "Mo": [3.04, 3.05]}, "guest_off_its_site_Å": 0.26, "largest_move_of_a_host_atom_Å": 0.24, "the_cell's_moment_μB": 4, "moment_on_the_guest_μB": 0.35, "highest_filled_orbital": {"eV": -0.07, "percent_on_the_guest": 5}, "lowest_empty_orbital": {"eV": 0.82, "percent_on_the_guest": 12}}, "-2": {"nearest_atoms_Å": {"S": [2.55, 2.56, 2.57, 2.59, 2.69, 2.75], "Mo": [2.97, 3.01]}, "guest_off_its_site_Å": 0.3, "largest_move_of_a_host_atom_Å": 0.35, "the_cell's_moment_μB": 1, "moment_on_the_guest_μB": 0.06, "highest_filled_orbital": {"eV": 0.04, "percent_on_the_guest": 6}, "lowest_empty_orbital": {"eV": 0.84, "percent_on_the_guest": 7}}, "-3": {"nearest_atoms_Å": {"S": [2.56, 2.56, 2.58, 2.58, 2.7, 2.72], "Mo": [3.04, 3.07]}, "guest_off_its_site_Å": 0.24, "largest_move_of_a_host_atom_Å": 0.33, "the_cell's_moment_μB": 0, "highest_filled_orbital": {"eV": 0.2, "percent_on_the_guest": 7}, "lowest_empty_orbital": {"eV": 1.1, "percent_on_the_guest": 4}}}}}, "structure": {"host": {"relaxed_in": "r²SCAN+rVV10", "relaxed_by": "our DFT code", "cell": {"a": 3.175, "c": 18.585}, "sites": [["Mo", "3a", 0, 0, 0], ["S", "3a", 0, 0, 0.2497], ["S", "3a", 0, 0, 0.417]], "starting_structure": "a measured one from the Crystallography Open Database"}, "defect_in_r²SCAN+rVV10": {"supercell_vectors_Å": [[6.351, -3.667, -6.195], [0.0, 7.333, -6.195], [6.351, 3.667, 6.195]], "the_16_nearest_atoms_from_the_guest_by_charge_Å": {"+1": [["S", 1.79, -1.04, -1.28], ["S", -1.79, -1.03, -1.28], ["S", 0.0, 2.07, -1.3], ["S", 0.0, 1.96, 1.94], ["S", 1.75, -1.01, 1.98], ["S", -1.75, -1.01, 1.98], ["Mo", 1.56, 2.79, 0.36], ["Mo", -1.56, 2.79, 0.36], ["Mo", 1.64, -2.75, 0.38], ["Mo", -1.64, -2.75, 0.38], ["Mo", 3.21, -0.06, 0.36], ["Mo", -3.22, -0.06, 0.36], ["S", 3.16, 1.82, -1.17], ["S", 0.0, -3.65, -1.16], ["S", -3.16, 1.82, -1.17], ["S", 3.14, 1.81, 1.9]], "0": [["S", 1.76, -0.79, 1.59], ["S", -1.77, -0.79, 1.59], ["S", 1.73, -0.79, -1.63], ["S", -1.74, -0.78, -1.63], ["S", 0.0, 2.2, 1.53], ["S", 0.0, 2.23, -1.65], ["Mo", 1.63, -2.57, -0.03], ["Mo", -1.64, -2.57, -0.03], ["Mo", 3.23, 0.17, -0.04], ["Mo", -3.24, 0.17, -0.04], ["Mo", 1.56, 3.02, -0.06], ["Mo", -1.57, 3.02, -0.06], ["S", 0.0, -3.45, 1.51], ["S", 0.0, -3.45, -1.57], ["S", 3.15, 2.04, 1.5], ["S", -3.15, 2.04, 1.5]], "-1": [["S", 1.77, -0.77, 1.54], ["S", -1.79, -0.77, 1.54], ["S", 1.7, -0.73, -1.68], ["S", -1.71, -0.73, -1.67], ["S", -0.01, 2.2, 1.45], ["S", -0.01, 2.24, -1.73], ["Mo", 1.64, -2.55, -0.09], ["Mo", -1.65, -2.55, -0.09], ["Mo", 3.25, 0.21, -0.1], ["Mo", -3.26, 0.21, -0.1], ["Mo", 1.57, 3.05, -0.13], ["Mo", -1.59, 3.05, -0.13], ["S", -0.01, -3.42, 1.44], ["S", -0.01, -3.41, -1.64], ["S", 3.15, 2.08, 1.42], ["S", -3.16, 2.08, 1.42]], "-2": [["S", 1.41, -1.25, -1.57], ["S", -0.29, 1.83, -1.61], ["S", 1.42, -1.24, 1.62], ["S", -0.29, 1.85, 1.65], ["S", -1.94, -1.2, -1.54], ["S", -1.95, -1.22, 1.58], ["Mo", 1.3, 2.62, 0.02], ["Mo", 2.96, -0.28, 0.02], ["Mo", -1.88, 2.62, 0.02], ["Mo", 1.34, -3.07, 0.01], ["Mo", -3.49, -0.28, 0.01], ["Mo", -1.9, -3.03, 0.01], ["S", 2.87, 1.59, -1.51], ["S", 2.87, 1.6, 1.55], ["S", -3.43, 1.59, -1.52], ["S", -3.43, 1.58, 1.55]]}}}, "notes": {"on all the methods": ["Charges from +3 to −5 were calculated, in a supercell of 48 atoms whose images lie 9.6 Å apart. There, at one mean-value k-point, away from Γ, VASP relaxed 115 defect structures with PBEsol, and then, with r²SCAN+rVV10, the best at each charge that the defect held. A relaxation stops, often at its first step in the second functional, once it is predicted to gain under 4 meV more in the first or 8 meV in the second (16 after its first step), and that gain is counted. One that runs out of steps may have up to 50 meV left. The size correction (after Kumagai and Oba) uses a static permittivity of 5.9 to 14.9 by axis. That correction takes the crystal as uniform, and served for the search's comparisons of sites, structures and spins in PBEsol and r²SCAN+rVV10, and for relaxation energies. For the formation energies and levels it was then replaced, in each functional and supercell, by a like correction for a Gaussian charge in a stack of dielectric slabs, one for each layer, with 0.7 Å of vacuum between them and the same overall permittivities. That includes a dipole across the nearest gap between layers, whose size was matched to the far atoms' potentials. None of the tests against measurements used the slabs. Of the structures in PBEsol, 52 began from random distortions, at charges of +2, +1, 0, −1, −2, −3 and −4. Where PBEsol left other forms near the best there, the lowest few were relaxed in r²SCAN+rVV10 too. Last, one in PBEsol began from the best structure of a nearby charge. That stage found no clearly lower state that is counted. Since the first supercell's size can decide between close structures, four more of them, at charges of +1, −2 and −3, were relaxed in r²SCAN+rVV10 in a larger one too. Of those, one gave no usable energy. No clearly lower state came of that. Its best at −5 was so far from stable in PBEsol that it was taken no further.", "Only the nearest neighbours are listed, so longer bonds may be left out.", "Every value leaves out spin–orbit coupling, which in r²SCAN+rVV10 narrows the host's gap by 0.03 eV (3%).", "The host was relaxed with its symmetry kept. On a coarser k-mesh that both codes took, VASP's gap with the supercell's PAW files differs from our DFT code's in HSE06 by +0.014 eV (+1.0%), and in DD-RSH-CAM by +0.005 eV (+0.4%).", "DD-RSH-CAM's share of exact exchange comes from the electronic permittivity in r²SCAN, and wasn't made self-consistent. Fitted to the screening in the random-phase approximation on r²SCAN's bands, its inverse range is 1.39 Å⁻¹.", "The search can still miss a lower structure. In 91 settled defects of a random sample, twelve further random starting structures at each charge that they held lowered the least energy at some Fermi level by over 0.1 eV in 11, in r²SCAN's first supercell. The median of those falls was 0.4 eV (17% of the gap), and the largest 1.9 eV. Counting unstable charges too, 27 of 424 states fell by over 0.1 eV. This record's values include no such further random structures.", "To scale any error here, 0.1 eV is 7% of this crystal's gap in HSE06. The tests and other runs of ours that the methods' notes cite mostly used earlier builds of the programs."], "on r²SCAN+rVV10": ["Aligned by the mean electrostatic potential, HSE06's valence-band top lies 0.29 eV below r²SCAN+rVV10's, and its conduction-band bottom 0.11 eV above r²SCAN+rVV10's, whose gap is 1.03 eV with the supercell's settings. Unless it is said below, a deep level stays put while those edges move, so its depth changes by that edge's shift.", "With r²SCAN+rVV10, VASP also relaxed the states that are stable or nearly so in a larger supercell, of 96 atoms whose images lie 12.7 Å apart, and corrected them likewise. That changed their energies by +0.14 eV at +1, +0.10 eV at 0, +0.11 eV at −1, +0.08 eV at −2 and +0.09 eV at −3. In that cell they and the perfect crystal were last relaxed with four k-points in place of one, which by itself changed their energies by up to 0.10 eV. One more state was run in that cell, but at a charge of −2 in a form that isn't r²SCAN+rVV10's stable one, not every run there finished and came to rest, so its energy is less sure. The results include those changes, while the structures and the relaxation that follows a capture are the first cell's. Any other charge takes the change of the nearest one that was repeated. Counting from the valence-band top, the first cell alone gave (+1/0) at 0.12 eV; (0/−1) at 0.55 eV; (−1/−2) at 1.09 eV. A still larger cell might move the formation energy by up to as much again, either way.", "At a charge of −2, with three unpaired electrons and 69% of the atoms' spin on four Mo, one Ag and two S, it has 6 S at 2.45 to 2.79 Å and 2 Mo at 2.93 to 2.97 Å, where Mo had 6 S at 2.40 Å, and lies 0.4 Å off the site. At a charge of −1, with four unpaired electrons, it has 6 S at 2.47 to 2.83 Å, where Mo had 6 S at 2.40 Å, and lies 0.3 Å off the site. At a charge of 0, with three unpaired electrons, it has 6 S at 2.50 to 2.78 Å and 2 Mo at 3.05 Å, where Mo had 6 S at 2.40 Å and 2 Mo at 3.18 Å. At a charge of +1, it has 6 S at 2.43 to 2.83 Å, where Mo had 6 S at 2.40 Å, and lies 0.4 Å off the site.", "At a charge of 0 the defect can capture an electron from the conduction-band bottom, which frees 0.87 eV. The atoms then move, by 1.1 amu^½ Å in mass-weighted distance, and give 0.04 eV to phonons, so the emission peaks at 0.83 eV. They relax too little within the cell for the phonons' energy to be told from noise, but by a classical estimate the band is 0.11 eV wide at half its height at 300 K. As it came, that energy is 42 meV, for a Huang–Rhys factor of 1.0, which is only for information. The two states' parabolas cross 4.3 eV up, which is the classical barrier to capture without light. Any error in HSE06's gap passes into these energies. This isn't the light of a transition within Ag's own d or f shells, which wasn't calculated. With so little relaxation the barrier can't be told from noise either. In our tests of an earlier version of this method in GaN, emission peaks were 0.15 to 0.9 eV too low, or 4 to 26% of its gap.", "Each layer's mean position in its plane was held, since in a supercell one defect can make whole layers slide, as it couldn't in a large crystal. Where Ag has a partly filled d or f shell, its levels are less sure, since r²SCAN misplaces such a shell. The spin isn't settled, since in the first supercell, with two unpaired electrons the charge of +1 lies only about 0.04 eV higher than with none; and with one unpaired electron the charge of 0 lies only about 0.01 eV higher than with three; and with no unpaired electrons the charge of −1 lies only about 0.03 eV higher than with four; and with one unpaired electron the charge of −2 lies only about 0.01 eV higher than with three. No sure result came of the search for a distortion that traps a hole at a charge of −3, so a lower state at a charge of −2 may have been missed.", "With the Fermi level at the valence-band top, the formation energy is 5.57 eV at a charge of +3. By these runs that charge is never stable, and in a larger cell the defect may not keep it.", "At a charge of +2, where it isn't stable, the last carriers may be the band's own, which only so small a cell holds near the defect. The size correction reaches 2.8 eV in the first supercell, so the energy at a charge of −3 and −4 is less sure. The level (+1/0) lies inside r²SCAN's own valence band, and would leave the gap if it moved with that edge to HSE06's. The level (+1/0) lies so near the valence-band top that the charge +1 may not be stable.", "The chemical potentials rest on energies at 0 K in r²SCAN+rVV10, by our DFT code, of the elements, the host and any competing phases, each relaxed within its symmetry and searched for lower magnetic states in small cells. Those phases were picked from lists of known and predicted crystals by earlier calculations and learned potentials' estimates, so one may have been missed. Unmeasured cells that seem to be only the host with a little of the guest weren't counted.", "The formation energy depends only on the difference between the two chemical potentials, and other pairs may give the same.", "The potentials depend on a compound of which our lists have no measured structure. If it isn't really so stable, the defect would usually cost less."], "on HSE06": ["Our DFT code then relaxed the perfect cell and 18 of the defect's structures in HSE06, on the same lattice but without dispersion forces. The perfect cell's atoms moved by up to 0.02 Å, which gained 0.12 eV, and the defect's structures were given the same moves beforehand. The valence-band top and the gap of 1.30 eV are HSE06's by our DFT code for the crystal's own cell, whose atoms were relaxed likewise, but on a k-mesh and with its symmetry kept. That narrowed the gap by 0.13 eV.", "At each structure's end our DFT code searched for a lower electronic state, with the net spin free. The atoms were held in that search, so it can miss a state that is lower only once they have moved. At a charge of −3 the state that counts is that search's, with opposed moments and no net spin, and lies 0.07 eV below the state with no net spin from which the search began, which is part of its gain on relaxing.", "With r²SCAN+rVV10, VASP also relaxed the states that are stable or nearly so in a larger supercell, of 96 atoms whose images lie 12.7 Å apart, and corrected them likewise. That changed their energies by +0.14 eV at +1, +0.10 eV at 0, +0.11 eV at −1, +0.08 eV at −2 and +0.09 eV at −3. In that cell they and the perfect crystal were last relaxed with four k-points in place of one, which by itself changed their energies by up to 0.10 eV. One more state was run in that cell, but at a charge of −2 in a form that isn't r²SCAN+rVV10's stable one, not every run there finished and came to rest, so its energy is less sure. HSE06 wasn't run in that cell, and its energies at those charges are given the same changes. Any other charge takes the change of the nearest one that was repeated.", "As the Fermi level rises through the gap, the defect's charge goes from 0 to −1, then −2, then −3. (0/−1) lies 0.36 eV above the valence-band top and 0.94 eV below the conduction-band bottom. (−1/−2) lies 0.94 eV above the valence-band top and 0.36 eV below the conduction-band bottom. (−2/−3) lies 1.27 eV above the valence-band top and 0.02 eV below the conduction-band bottom. No positive state was found to be stable in the gap (though the crossing (+1/0) lies only 0.07 eV inside the valence band).", "Counting from the valence-band top, the study from r²SCAN+rVV10's energies, in HSE06's gap of 1.43 eV on r²SCAN's structure, has (+1/0) at 0.07 eV; (0/−1) at 0.56 eV; (−1/−2) at 1.07 eV.", "At a charge of −3, it has 6 S at 2.54 to 2.74 Å and 2 Mo at 3.01 Å, where Mo had 6 S at 2.39 Å and 2 Mo at 3.18 Å, and lies 0.3 Å off the site. At a charge of −2, with one unpaired electron and 59% of the atoms' spin on four Mo, it has 6 S at 2.54 to 2.76 Å and 2 Mo at 2.95 to 2.99 Å, where Mo had 6 S at 2.39 Å and 1 Mo at 3.18 Å, and lies 0.3 Å off the site. At a charge of −1, with four unpaired electrons, it has 6 S at 2.46 to 2.83 Å, where Mo had 6 S at 2.39 Å, and lies 0.3 Å off the site. At a charge of 0, with three unpaired electrons, it has 6 S at 2.49 to 2.77 Å, where Mo had 6 S at 2.39 Å.", "At a charge of +1 it can rearrange, but the best such structure that was found misses being stable by 0.07 eV where it comes nearest: it has 6 S at 2.44 to 2.83 Å, where Mo had 6 S at 2.39 Å, and lies 0.4 Å off the site.", "The defect's own relaxation in HSE06 gained 0.02 eV at +3, 0.02 eV at +2, 0.02 eV at +1, 0.02 eV at 0, 0.01 eV at −1, 0.09 eV at −2, 0.09 eV at −3 and 0.01 eV at −4.", "At a charge of 0 the defect can capture an electron from the conduction-band bottom, which frees 0.94 eV. The atoms then move, by 1.1 amu^½ Å in mass-weighted distance, and give 0.03 eV to phonons, so the emission peaks at 0.90 eV. They relax too little within the cell for the phonons' energy to be told from noise, but by a classical estimate the band is 0.10 eV wide at half its height at 300 K. As it came, that energy is 40 meV, for a Huang–Rhys factor of 0.9, which is only for information. The two states' parabolas cross 5.9 eV up, which is the classical barrier to capture without light. Any error in HSE06's gap passes into these energies. This isn't the light of a transition within Ag's own d or f shells, which wasn't calculated. With so little relaxation the barrier can't be told from noise either. This hybrid's light, as it's calculated here, wasn't checked against measurement.", "Each layer's mean position in its plane was held, since in a supercell one defect can make whole layers slide, as it couldn't in a large crystal. Where Ag has a partly filled d or f shell, its levels are less sure, since its starting structures and spins come from semilocal functionals, and a hybrid too can misplace such a shell. That near the conduction-band bottom, and at so high a charge, (−2/−3) may not lie in the gap at all, given the error of the correction for the cell's size. No sure result came of the search for a distortion that traps a hole at a charge of −3, so a lower state at a charge of −2 may have been missed."], "on DD-RSH-CAM": ["Our DFT code then relaxed the perfect cell and 18 of the defect's structures in DD-RSH-CAM, on the same lattice but without dispersion forces. The perfect cell's atoms moved by up to 0.02 Å, which gained 0.13 eV, and the defect's structures were given the same moves beforehand. The valence-band top and the gap of 1.32 eV are DD-RSH-CAM's by our DFT code for the crystal's own cell, whose atoms were relaxed likewise, but on a k-mesh and with its symmetry kept. That narrowed the gap by 0.13 eV. DD-RSH-CAM's share of exact exchange falls from 100% at short range to 8% at long range, which is the inverse of the crystal's electronic permittivity, and is half way between at 0.3 Å. Where a band edge is made of d levels whose shell isn't full, DD-RSH-CAM's gap can be far too wide: by 1 to 3 eV in the monoxides from MnO to NiO (Liu et al., 2020, J. Phys.: Condens. Matter 32, 015502). In our tests it is 0.7 eV too wide in TiO₂, whose shell is empty, and in LiCoO₂, whose cobalt has no moment, it is 6.5 eV where HSE06 gives 4.2.", "At each structure's end our DFT code searched for a lower electronic state, with the net spin free. The atoms were held in that search, so it can miss a state that is lower only once they have moved. At a charge of −3 the state that counts is that search's, with opposed moments and no net spin, and lies 0.09 eV below the state with no net spin from which the search began, which is part of its gain on relaxing.", "With r²SCAN+rVV10, VASP also relaxed the states that are stable or nearly so in a larger supercell, of 96 atoms whose images lie 12.7 Å apart, and corrected them likewise. That changed their energies by +0.14 eV at +1, +0.10 eV at 0, +0.11 eV at −1, +0.08 eV at −2 and +0.09 eV at −3. In that cell they and the perfect crystal were last relaxed with four k-points in place of one, which by itself changed their energies by up to 0.10 eV. One more state was run in that cell, but at a charge of −2 in a form that isn't r²SCAN+rVV10's stable one, not every run there finished and came to rest, so its energy is less sure. DD-RSH-CAM wasn't run in that cell, and its energies at those charges are given the same changes. Any other charge takes the change of the nearest one that was repeated.", "As the Fermi level rises through the gap, the defect's charge goes from 0 to −1, then −2, then −3. (0/−1) lies 0.37 eV above the valence-band top and 0.95 eV below the conduction-band bottom. (−1/−2) lies 0.91 eV above the valence-band top and 0.41 eV below the conduction-band bottom. (−2/−3) lies 1.25 eV above the valence-band top and 0.07 eV below the conduction-band bottom. No positive state was found to be stable in the gap (though the crossing (+1/0) lies only 0.06 eV inside the valence band).", "Counting from the valence-band top, the study from r²SCAN+rVV10's energies, in HSE06's gap of 1.4 eV, has (+1/0) at 0.07 eV; (0/−1) at 0.56 eV; (−1/−2) at 1.07 eV. That puts (+1/0) 1.35 eV, (0/−1) 0.87 eV and (−1/−2) 0.36 eV below HSE06's conduction-band bottom.", "At a charge of −3, it has 6 S at 2.56 to 2.72 Å and 2 Mo at 3.04 to 3.07 Å, where Mo had 6 S at 2.39 Å and 2 Mo at 3.18 Å. At a charge of −2, with one unpaired electron and 66% of the atoms' spin on five Mo, it has 6 S at 2.55 to 2.75 Å and 2 Mo at 2.97 to 3.01 Å, where Mo had 6 S at 2.39 Å and 1 Mo at 3.18 Å, and lies 0.3 Å off the site. At a charge of −1, with four unpaired electrons, it has 6 S at 2.47 to 2.82 Å, where Mo had 6 S at 2.39 Å, and lies 0.3 Å off the site. At a charge of 0, with three unpaired electrons, it has 6 S at 2.50 to 2.78 Å, where Mo had 6 S at 2.39 Å.", "At a charge of +1 it can rearrange, but the best such structure that was found misses being stable by 0.06 eV where it comes nearest: it has 6 S at 2.45 to 2.83 Å, where Mo had 6 S at 2.39 Å, and lies 0.4 Å off the site.", "The defect's own relaxation in DD-RSH-CAM gained 0.02 eV at +3, 0.03 eV at +2, 0.03 eV at +1, 0.02 eV at 0, 0.02 eV at −1, 0.11 eV at −2, 0.11 eV at −3 and 0.02 eV at −4.", "At a charge of 0 the defect can capture an electron from the conduction-band bottom, which frees 0.95 eV. The atoms then move, by 1.1 amu^½ Å in mass-weighted distance, and give 0.03 eV to phonons, so the emission peaks at 0.92 eV. They relax too little within the cell for the phonons' energy to be told from noise, but by a classical estimate the band is 0.09 eV wide at half its height at 300 K. As it came, that energy is 42 meV, for a Huang–Rhys factor of 0.7, which is only for information. The two states' parabolas cross 7.7 eV up, which is the classical barrier to capture without light. Any error in DD-RSH-CAM's gap passes into these energies. This isn't the light of a transition within Ag's own d or f shells, which wasn't calculated. With so little relaxation the barrier can't be told from noise either. This hybrid's light, as it's calculated here, wasn't checked against measurement.", "Each layer's mean position in its plane was held, since in a supercell one defect can make whole layers slide, as it couldn't in a large crystal. Where Ag has a partly filled d or f shell, its levels are less sure, since its starting structures and spins come from semilocal functionals, and a hybrid too can misplace such a shell. That near the conduction-band bottom, and at so high a charge, (−2/−3) may not lie in the gap at all, given the error of the correction for the cell's size. No sure result came of the search for a distortion that traps a hole at a charge of −3, so a lower state at a charge of −2 may have been missed."]}, "run_times": ["HSE06 single point, with a search for lower states, in our DFT code (48 atoms): 13 s on one H100.", "HSE06 relaxation, with a search for lower states, in our DFT code (48 atoms): 10 s on one H200.", "HSE06 band edges of the host in our DFT code, 2 runs (3 atoms): 6 to 12 s each on 16 vCPUs (AMD EPYC).", "HSE06 relaxation of the host's own cell in our DFT code (3 atoms): 12 s on 8 vCPUs (AMD EPYC).", "HSE06 relaxation, with a search for lower states, in our DFT code, 18 runs (48 atoms): 250 to 3,759 s each on 8 vCPUs (AMD EPYC, Intel Xeon).", "DD-RSH-CAM single point, with a search for lower states, in our DFT code (48 atoms): 26 s on one H200.", "DD-RSH-CAM relaxation, with a search for lower states, in our DFT code (48 atoms): 13 s on one H200.", "DD-RSH-CAM band edges of the host in our DFT code, 2 runs (3 atoms): 7 to 18 s each on 16 vCPUs (AMD EPYC).", "DD-RSH-CAM relaxation of the host's own cell in our DFT code (3 atoms): 15 s on 8 vCPUs (Intel Xeon).", "DD-RSH-CAM relaxation, with a search for lower states, in our DFT code, 18 runs (48 atoms): 861 to 3,095 s each on 8 vCPUs (AMD EPYC, Intel Xeon).", "HSE06 single point, with a search for lower states, in our DFT code (48 atoms): 553 s on 8 vCPUs (Intel Xeon).", "DD-RSH-CAM single point, with a search for lower states, in our DFT code (48 atoms): 694 s on 8 vCPUs (Intel Xeon).", "HSE06 single point of a reference in our DFT code, 2 runs (1 atoms): 9 to 11 s each on 8 vCPUs (AMD EPYC).", "r²SCAN+rVV10 single point, with a search for lower states, in our DFT code, 5 runs (48 atoms): 67 to 232 s each on 8 vCPUs (AMD EPYC).", "r²SCAN+rVV10 single point of a reference in our DFT code, 2 runs (1 atoms): 4 s each on 8 vCPUs (AMD EPYC)."]}